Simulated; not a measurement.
{"formula": "Rb2Pb2Se2S", "space_group": "C2/m", "property": "effective masses", "method": {"name": "r²SCAN+rVV10 without spin–orbit coupling or phonons, as the bare bands' conductivity masses, averaged over each edge's carriers at 300 K", "program": "The DFT code and BoltzTraP2 26.3.1", "known_error": "Without spin–orbit coupling, masses in compounds of Tl, Pb, Bi, Po or At can be far off, and in our tests on two lead chalcogenides were about four times the measured ones or more."}, "notes": ["A carrier's mass is the harmonic mean over directions.", "The distance to the next band is the least at one k-point, among the states within 0.1 eV of the edge.", "Spin–orbit coupling on its heavy atoms can change the masses markedly.", "Coordinates of k are in the reciprocal axes of the conventional cell.", "The remaining notes are on the crystal's structure and ground state.", "Without spin–orbit coupling, the gap in r²SCAN+rVV10 of a compound of Pb, Bi or Po can be far wider than the real one, as it is in PbTe and Bi₂Te₃.", "With spin–orbit coupling a gap in r²SCAN+rVV10 is usually too narrow, so it needn't be nearer the real one than the gap without."], "structure": {"cell": {"a": 15.063, "b": 4.63, "c": 8.047, "beta": 117.14}, "sites": [["Rb", "4i", 0.4622, 0, 0.2485], ["Pb", "4i", 0.2003, 0, 0.2679], ["Se", "4i", 0.1531, 0, 0.5633], ["S", "2a", 0, 0, 0]], "relaxed_in": "r²SCAN+rVV10", "starting_structure": "a calculated one from the Alexandria database"}, "values": {"electron_mass_mₑ": 0.51, "electron_masses_by_direction_mₑ": {"along c": 0.24, "normal to the bc plane": 1.1, "along b": 1.3}, "electron_density_of_states_mass_mₑ": 0.67, "effective_density_of_conduction_states_at_300_K_per_cm3": 1.4e+19, "conduction_bottom_at": "zone-boundary point k = (0, 0, 0.5)", "distance_to_the_next_conduction_band_eV": 0.75, "hole_mass_mₑ": 0.81, "hole_masses_by_direction_mₑ": {"at 20° from [101]": 0.35, "along b": 1.7, "at 17° from [10−1]": 3.9}, "hole_density_of_states_mass_mₑ": 2.1, "effective_density_of_valence_states_at_300_K_per_cm3": 7.8e+19, "valence_top_at": "near k = (1, 0.11, 0)", "distance_to_the_next_valence_band_eV": 0.66}, "ground_state": {"method": "r²SCAN+rVV10", "program": "dft", "energy_above_hull_meV_per_atom": 73, "magnetic_order": "none"}, "run_times": {"this_property": ["r²SCAN+rVV10 single point with band energies, 3 runs (7 atoms, 45 k-points): from 13 s (bands at 1 k-point) to 24 s (bands at 64 k-points) on 4 vCPUs (Intel Xeon), summing to 60 s.", "r²SCAN+rVV10 single point with band energies, 4 runs (7 atoms, 45 k-points): from 5 s (bands at 276 k-points) to 7 s (bands at 320 k-points) on 16 vCPUs (AMD EPYC), summing to 22 s.", "BoltzTraP2, band interpolation and Boltzmann transport (7 atoms, 2 bands, 620 irreducible k-points): 22 s on 4 vCPUs (AMD EPYC).", "Together these used 11 vCPU-minutes."]}}